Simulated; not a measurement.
{"formula": "Sn", "space_group": "I4_1/amd", "property": "Raman spectrum", "method": {"name": "harmonic modes at Γ, from force constants by perturbation theory in r²SCAN", "program": "The DFT code, with our own scripts for the modes and their symmetries", "known_error": "In our tests on 8 metals, half of 23 measured Raman lines were met within 2.1%, but three were 13 to 15% off."}, "notes": ["The lines' areas aren't calculated.", "The k-points can move a metal's low modes far: in our tests a denser mesh raised one by half in one metal, and made a large imaginary one real in another.", "The values leave out spin–orbit coupling.", "The remaining notes are on the crystal's structure and ground state.", "A real form can lie above another if it is made at high pressure or temperature. DFT can also misrank two forms, as r²SCAN puts rutile above anatase, and hcp Co above bcc.", "r²SCAN puts grey tin, the reference for Sn, about 0.1 eV per atom too far below white tin, the metal (against the real difference in Mehl et al., arXiv:2010.07168). So a metal's formation energy can be about 0.1 eV too high for each Sn atom, as our fit to measured intermetallics also finds, with a wide scatter. That changes its energy above the hull only where elemental Sn is a competing phase."], "caution": "Some of these results are doubtful; see the notes after them.", "values": {"lines_allowed_by_symmetry": 2, "strongest_line_cm-1": null, "strongest_line_percent_of_area": null, "strongest_line_efficiency_1e-9_per_cm_per_sr": null, "total_efficiency_1e-9_per_cm_per_sr": null, "lines": [{"frequency_cm-1": 50, "symmetry": "B1g"}, {"frequency_cm-1": 127, "symmetry": "Eg"}], "optical_modes_by_where_symmetry_allows_them": {"Raman": "B1g + Eg"}}, "structure": {"origin_choice": 2, "cell": {"a": 5.881, "c": 3.19}, "sites": [["Sn", "4a", 0, 0.75, 0.125]], "relaxed_in": "r²SCAN", "starting_structure": "a measured one from the Crystallography Open Database"}, "measured": ["The measured highest Raman-active phonon that isn't an LO mode is 125 cm⁻¹, at room temperature, by Raman spectroscopy, on a film (Edirisinghe et al., arXiv:2407.17609, 2024).", "A measured frequency includes anharmonicity, which a harmonic one leaves out, and a mode that the measurement doesn't see can lie higher."], "ground_state": {"method": "r²SCAN", "program": "dft", "energy_above_hull_meV_per_atom": 126, "magnetic_order": "none"}, "notes_on_the_results": {"notes": ["In r²SCAN the crystal has no gap, so any laser would be in resonance.", "A separate calculation of its harmonic spectrum, by frozen waves, found no imaginary mode at its own wavevectors.", "The remaining notes are on the crystal's structure and ground state.", "Another structure of this formula, a measured one (COD 9008568) in space group Fd-3m, lies 126 meV per atom below the crystal."]}, "run_times": {"this_property": ["r²SCAN DFPT Γ-point phonons with their ground state (2 atoms, 3,993 k-points): 48 s on 16 vCPUs (Intel Xeon)."]}}